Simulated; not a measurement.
{"formula": "Al2GeO5", "space_group": "Pnnm", "property": "lattice thermal conductivity", "of": {"temperature_K": 300}, "method": {"name": "harmonic phonons by finite displacements in r²SCAN", "program": "Our DFT code for the forces and phonopy 4.13 for the interpolation, with our own scripts for the force constants and sums", "known_error": "In our tests of r²SCAN, 11 of 136 crystals with a measured structure had an imaginary mode, and in 7 crystals whose lowest mode was at 20i to 73i cm⁻¹, VASP's lay within 9 cm⁻¹ of it."}, "notes": ["The remaining notes are on the crystal's structure and ground state.", "The gap in r²SCAN is typically 20 to 30% too narrow, by our tests."], "caution": "Some of these results are doubtful; see the notes after them.", "structure": {"cell": {"a": 7.933, "b": 8.049, "c": 5.664}, "sites": [["Al", "4e", 0, 0, 0.2431], ["Al", "4g", 0.1287, 0.3621, 0], ["Ge", "4g", 0.2461, 0.7531, 0], ["O", "4g", 0.0717, 0.1387, 0], ["O", "4g", 0.0973, 0.5969, 0], ["O", "4g", 0.4328, 0.6359, 0], ["O", "8h", 0.2281, 0.8775, 0.2511]], "relaxed_in": "r²SCAN", "starting_structure": "a calculated one from the Alexandria database"}, "values": {"conductivity_W_per_m_K": null}, "ground_state": {"method": "r²SCAN", "program": "our DFT code", "energy_above_hull_meV_per_atom": 22, "magnetic_order": "none"}, "notes_on_the_results": {"notes": ["No conductivity was calculated, since the Boltzmann equation needs every phonon to be real.", "There are imaginary modes at 1 of the 8 wavevectors that were calculated. The lowest calculated mode is 26i cm⁻¹ at Γ. It has 82% of its kinetic energy on O and 16% on Ge, and moves the atoms mostly along c. O moves furthest. So the crystal would distort at 0 K, unless zero-point motion prevents it. Heat can make such a structure stable, which harmonic phonons can't show.", "The remaining notes are on the crystal's structure and ground state.", "The crystal lies 22 meV per atom above another structure of this formula, one built by analogy with a form of Al₂SiO₅, in space group P-1."]}, "run_times": {"this_property": ["Our DFT code, r²SCAN single point (32 atoms, 32 k-points): 39 s on 4 vCPUs (AMD EPYC).", "Our DFT code, r²SCAN single point, 125 runs: from 9 s (32 atoms, 32 k-points) to 28 s (64 atoms, 16 k-points) on 16 vCPUs, summing to 39 min.", "Our DFT code, r²SCAN DFPT permittivity and Born charges with their ground state (32 atoms, 24 k-points, further k-points of its own for the field's response): 22 s on 16 vCPUs (AMD EPYC).", "phonopy, phonon spectrum and thermal properties from given force constants (32 atoms): 9 s on 4 vCPUs (AMD EPYC).", "phonopy, phonon density of states from given force constants (32 atoms): 4 s on 4 vCPUs (AMD EPYC).", "Together these used 11 vCPU-hours."]}}